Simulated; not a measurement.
{"formula": "CuFeCr4Se4S4", "space_group": "F-43m", "property": "orbital make-up of the electronic states", "method": {"name": "r²SCAN, with Löwdin's projections of the states", "program": "our DFT code", "known_error": "In our tests on 61 crystals, our DFT code and VASP agreed within 0.05 eV on a centre and 1 point on a share nine times in ten, but another choice of orbitals often changes a share by 10 to 60% of itself, and typically moves a centre by 0.1 eV, or by 0.3 for an early metal's d and 0.7 for a metal's p."}, "notes": ["Our DFT code projects the states on free atoms' orbitals, made orthogonal by Löwdin's method, and our own script averages over energy, so counts and shares are approximate.", "A shell's centre is the mean energy of the middle 80% of its filled states, over all its element's atoms, and its marks are the means around their 10% and 90% points. Its count includes its share of the bonds, so a formally empty shell has one too.", "Energies are from the valence-band top, and states are counted down to −12 eV, or −17 for Cr 3d, Se 4p and S 3p. A shell may have gaps between its marks, so its centre is a mean and needn't be a level. Weight in a distant band can pull a mark far out, and the centre too.", "The shares of the highest filled and the lowest empty state are means over any states that are degenerate with them. Those within 0.3 eV can differ, since a flatter band nearby can outweigh that state.", "The rest of the states lies in shells that aren't named, such as most elements' outer s, or in no orbital, as between the atoms. Most metals' empty p shells aren't projected on, so their neighbours' counts and shares take in part of that weight.", "These states are calculated without spin–orbit coupling, which would split Se 4p.", "The remaining notes are on the crystal's structure and ground state.", "r²SCAN's large moments can open a gap in a chalcogenide or pnictide of Fe, Co or Ni that is really a metal, as FeSe is, though a real gap may also be over twice as wide.", "r²SCAN can choose the wrong magnetic order, or give one to a crystal that really has none."], "structure": {"cell": {"a": 10.198}, "sites": [["Cu", "4a", 0, 0, 0], ["Fe", "4c", 0.25, 0.25, 0.25], ["Cr", "16e", 0.6317, 0.6317, 0.6317], ["Se", "16e", 0.3833, 0.3833, 0.3833], ["S", "16e", 0.8662, 0.8662, 0.8662]], "relaxed_in": "r²SCAN", "starting_structure": "a calculated one from the Materials Project"}, "values": {"filled_shells": {"Cu 3d": {"electrons_per_atom": 9.7, "centre_eV": -1.73, "lower_mark_eV": -3.6, "upper_mark_eV": -0.8}, "Fe 3d": {"electrons_per_atom": 6.2, "centre_eV": -4.19, "lower_mark_eV": -5.5, "upper_mark_eV": -1.3}, "Cr 3d": {"electrons_per_atom": 4.7, "centre_eV": -2.46, "lower_mark_eV": -5.4, "upper_mark_eV": -1.1}, "Se 4p": {"electrons_per_atom": 4.7, "centre_eV": -3.32, "lower_mark_eV": -5.5, "upper_mark_eV": -1.3}, "S 3p": {"electrons_per_atom": 4.7, "centre_eV": -3.52, "lower_mark_eV": -5.4, "upper_mark_eV": -1.1}}, "shares_within_0.3_eV_of_the_valence_band_top_percent": {"Se 4p": 45, "S 3p": 30, "Cu 3d": 13, "Fe 3d": 5, "Cr 3d": 4, "the rest": 2}, "shares_within_0.3_eV_of_the_conduction_band_bottom_percent": {"Fe 3d": 64, "Cr 3d": 17, "S 3p": 8, "Se 4p": 5, "Cu 3d": 1, "the rest": 6}, "shares_of_the_highest_filled_state_percent": {"Se 4p": 50, "S 3p": 31, "Cu 3d": 12, "Fe 3d": 5, "the rest": 2}, "shares_of_the_lowest_empty_state_percent": {"Fe 3d": 82, "Cr 3d": 10, "S 3p": 5, "Cu 3d": 1, "the rest": 3}, "other_spins_edge_below_the_valence_band_top_eV": 0.41, "other_spins_edge_above_the_conduction_band_bottom_eV": 0.62, "top_and_bottom_have_opposite_spins": true}, "ground_state": {"method": "r²SCAN", "program": "our DFT code", "energy_above_hull_meV_per_atom": 22, "magnetic_order": "ferrimagnetic"}, "run_times": {"this_property": ["Our DFT code, r²SCAN single point with density of states (14 atoms, 5×5×5 k-mesh, 10×10×10 k-mesh for the density of states, spin-polarised): 48 s on 16 vCPUs (AMD EPYC)."]}}